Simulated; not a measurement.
{"formula": "CoFeCrO4", "space_group": "P4_122", "property": "orbital make-up of the electronic states", "method": {"name": "r²SCAN+U (U = 2.3 eV on Co, 2.5 eV on Fe and 1 eV on Cr), with Löwdin's projections of the states", "program": "our DFT code", "known_error": "In our tests on eleven compounds of Cr to Ni, VASP's U, which acts on other orbitals than our DFT code's, gave the d states 1 to 9 points more of the valence edge, in one made the lowest empty state another band's, and moved the d states' centre up by up to 0.4 eV and the anion's p down by up to 0.6 in the five where those were compared, while another choice of orbitals often changes a share by 10 to 60% of itself."}, "notes": ["Our DFT code projects the states on free atoms' orbitals, made orthogonal by Löwdin's method, and our own script averages over energy, so counts and shares are approximate.", "A shell's centre is the mean energy of the middle 80% of its filled states, over all its element's atoms, and its marks are the means around their 10% and 90% points. Its count includes its share of the bonds, so a formally empty shell has one too.", "What a shell has below the lowest energy that is counted, as in the 2s bands of N, O and F, is left out, so its count can be short.", "Energies are from the valence-band top, and states are counted down to −12 eV. A shell may have gaps between its marks, so its centre is a mean and needn't be a level. Weight in a distant band can pull a mark far out, and the centre too.", "The U lowers the filled states of the shell that it acts on and raises the empty ones, so these figures depend on its size.", "The shares of the highest filled and the lowest empty state are means over any states that are degenerate with them. Those within 0.3 eV can differ, since a flatter band nearby can outweigh that state.", "The rest of the states lies in shells that aren't named, such as most elements' outer s, or in no orbital, as between the atoms. Most metals' empty p shells aren't projected on, so their neighbours' counts and shares take in part of that weight.", "The remaining notes are on the crystal's structure and ground state.", "A non-collinear magnetic order, of which none was calculated, may be lower.", "In our tests on oxides, the gap in r²SCAN with a U missed measured ones by 0.5 eV on average, and was about as often too wide as too narrow.", "r²SCAN+U can choose the wrong magnetic order, or give one to a crystal that really has none."], "caution": "The crystal's structure or ground state is in some doubt; see the notes after the results.", "values": {"filled_shells": {"Co 3d": {"electrons_per_atom": 7.2, "centre_eV": -2.95, "lower_mark_eV": -5.6, "upper_mark_eV": -0.7}, "Fe 3d": {"electrons_per_atom": 5.7, "centre_eV": -6.31, "lower_mark_eV": -7.7, "upper_mark_eV": -2.5}, "Cr 3d": {"electrons_per_atom": 4.1, "centre_eV": -2.34, "lower_mark_eV": -5.7, "upper_mark_eV": -0.4}, "O 2p": {"electrons_per_atom": 5.2, "centre_eV": -3.81, "lower_mark_eV": -6.2, "upper_mark_eV": -1.3}}, "shares_within_0.3_eV_of_the_valence_band_top_percent": {"O 2p": 40, "Cr 3d": 27, "Co 3d": 26, "Fe 3d": 5, "the rest": 3}, "shares_within_0.3_eV_of_the_conduction_band_bottom_percent": {"Fe 3d": 88, "O 2p": 6, "Cr 3d": 4, "the rest": 2}, "shares_of_the_highest_filled_state_percent": {"O 2p": 45, "Cr 3d": 25, "Co 3d": 22, "Fe 3d": 6, "the rest": 2}, "shares_of_the_lowest_empty_state_percent": {"Fe 3d": 84, "Cr 3d": 11, "O 2p": 3, "the rest": 2}, "other_spins_edge_below_the_valence_band_top_eV": 0.21, "other_spins_edge_above_the_conduction_band_bottom_eV": 1.11, "top_and_bottom_have_opposite_spins": true}, "structure": {"cell": {"a": 5.943, "c": 8.392}, "sites": [["Co", "4c", 0.2512, 0.2512, 0.375], ["Fe", "4a", 0, 0.2516, 0], ["Cr", "4b", 0.5, 0.2514, 0], ["O", "8d", 0.0224, 0.2533, 0.7585], ["O", "8d", 0.2533, 0.4787, 0.9874]], "relaxed_in": "r²SCAN+U (U = 2.3 eV on Co, 2.5 eV on Fe and 1 eV on Cr)", "starting_structure": "a calculated one from the Open Quantum Materials Database"}, "ground_state": {"method": "r²SCAN+U", "program": "our DFT code", "energy_above_hull_meV_per_atom": 8, "magnetic_order": "ferrimagnetic"}, "notes_on_the_results": {"notes": ["The remaining notes are on the crystal's structure and ground state.", "In rougher runs, whose k-points may differ, another magnetic order lies only 0.6 meV per Co or Fe or Cr atom above the one that is given, and has a gap in r²SCAN+U that is about 0.3 eV narrower.", "In its magnetic order, a distortion shifts atoms by up to 0.01 Å, which is averaged out in the structure that is given.", "The electrons with a U may settle in several states, and this is the lowest that a search found in this cell."]}, "run_times": {"this_property": ["Our DFT code, r²SCAN+U single point with density of states (28 atoms, 75 k-points, 700-point k-mesh for the density of states, spin-polarised): 5.9 min on 16 vCPUs (AMD EPYC)."]}}